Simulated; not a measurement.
{"formula": "Ti3RuSe6", "space_group": "R-3", "property": "magnetocrystalline anisotropy and orbital moments", "method": {"name": "r²SCAN with spin–orbit coupling, in the projected form, by second variation, summed by tetrahedra, without the spins' canting", "program": "dft", "known_error": "On 20 ferromagnetic metals in our tests, given their measured structures and orders, it had the measured easy direction for 16 and the anisotropy constant within a factor of two for 10, but another order can reverse its sign. r²SCAN has no unique form for spins that can tilt. On 60 random magnets with small cells, in the DFT code but with smearing, older PAW data and coarser k-meshes, the spin–orbit part in its multicollinear form, which we trust less, differed from the projected form's by a median of 21%, and had the other sign for 6."}, "notes": ["The anisotropy is for 0 K, and includes the dipolar energy. We haven't tested the orbital moments against measurements.", "An element's sites are numbered as they come in the structure."], "caution": "The crystal's structure or ground state is in some doubt; see the notes after the results.", "structure": {"cell": {"a": 6.182, "c": 17.818}, "sites": [["Ti", "3a", 0, 0, 0], ["Ti", "6c", 0, 0, 0.3328], ["Ru", "3b", 0, 0, 0.5], ["Se", "18f", 0.001, 0.3349, 0.5804]], "relaxed_in": "r²SCAN", "starting_structure": "a calculated one from the Alexandria database"}, "values": {"anisotropy_constant_MJ_per_m3": 0.044, "anisotropy_energy_meV_per_magnetic_atom": 0.018, "easy_axis": "c", "direction_is_clear_of_the_k_point_error": true, "orbital_moments_μB": {"spins along c": {"Ti1": 0.0, "Ru": 0.012}, "spins along a": {"Ti1": -0.005, "Ru": 0.006}}}, "ground_state": {"method": "r²SCAN", "program": "dft", "energy_above_hull_meV_per_atom": 34, "magnetic_order": "ferromagnetic", "kind_of_order_is_decided_in_this_method": false}, "notes_on_the_results": {"notes": ["Spin–orbit coupling is added to the collinear state by second variation. In r²SCAN the spin moments within atomic spheres are Ti1 0.28, Ti2 0.16, Ru 0.09 μB.", "The easy axis is c. Spins at right angles to it, along a, cost 0.0180 meV per magnetic atom more, so K = 0.044 MJ/m³, to within about 0.011 from the k-points and how they are summed.", "In meV per magnetic atom, the energy along a less that along c is made of +0.0091 from spin–orbit coupling in second variation with smearing, +0.0091 from removing the smearing and −0.0002 from the dipolar fields between the atoms (without a sample's shape). Half the change in each element's spin–orbit energy is Ti +0.0000, Ru +0.0131, Se −0.0033. That splits what two elements cause together equally between them, and would add up to the first part if second order were exact. The shares leave out what removing the smearing adds, so they are at best a rough guide to which element causes the anisotropy.", "Orbital moments are means over a site's atoms, projected on orthogonalised (Löwdin) atomic orbitals, in second variation, and positive where parallel to the atom's spin.", "The dipolar part is summed over the spin density of the run without spin–orbit coupling. It leaves out each atom's field on itself, taking an atom to be all the points that lie nearest to it.", "In its projected form, r²SCAN sees the spin density only along the direction that is being tested, so a tilt of the spins away from that direction has no exchange field. Symmetry lets the spins cant when they lie along some of these directions. The projected form leaves out the energy of that canting, which can exceed the whole anisotropy, and reverse its sign.", "The finest k-mesh has 1,728 points. The directions' energies are summed on it by tetrahedra, which have no smearing but converge more slowly with the k-mesh. The density, the spin and orbital moments and the elements' shares have a Gaussian smearing of 0.1 eV. The PAW data and the cutoff, of 495 eV, are the defaults of the DFT code.", "The remaining notes are on the crystal's structure and ground state.", "The magnetic order is undecided, since the lowest states are too close to rank with confidence. DFT often gives a metal weak moments that the real one lacks, so this one's may not be real."]}, "run_times": {"this_property": ["r²SCAN single point (10 atoms, 6×6×6 k-mesh, spin-polarised): 28 s on 4 vCPUs (Intel Xeon).", "NumPy and SciPy, dipolar sum over the spin density: 7 s on 4 vCPUs (Intel Xeon).", "r²SCAN single point with force-theorem magnetic anisotropy, continued from the converged state (10 atoms, 6×6×6 k-mesh, 12×12×12 k-mesh for the non-self-consistent bands, spin-polarised): 4.5 min on 4 vCPUs (Intel Xeon).", "Together these used 20 vCPU-minutes."]}}